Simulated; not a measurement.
{"formula": "SrLa2Mg", "space_group": "Immm", "property": "optical response and colour of a metal", "method": {"name": "r²SCAN", "program": "dft", "known_error": "In our tests on 21 metals, its reflectance near 633 nm missed the measured one by 4 percentage points in the median, but by 19 to 28 in copper, TiN and AuAl₂, and in an earlier test by 38 in VN."}, "notes": ["The spectrum is that of independent particles, without local fields or spin–orbit coupling. The free electrons' damping isn't calculated, but taken as 0.1 eV. The transitions between bands are smeared by 0.1 eV, and their lifetimes, which would smooth peaks and dips, are left out.", "A reflectance is a flat surface's at normal incidence, and the colour is that of its mirror reflection in daylight. They and ε are means over polarisations. The film is free-standing and has that mean ε, and the sunlight is AM1.5G. The sphere is far smaller than the wavelength, and a value for a range is a mean over photon energy.", "r²SCAN misplaces the f levels of La, so the transitions from or to them are unreliable.", "The lowest plasmon is taken as the first energy at which ε₁ rises through zero with an ε₂ under 2, or under 5 if that zero is sharp. The strongest peak of energy loss can lie far higher. Over 8 eV ε₁ often grazes zero, so the plasmon can be many eV wide, and another zero could have counted. Its energy hasn't been tested against measurement."], "structure": {"cell": {"a": 3.924, "b": 5.896, "c": 12.948}, "sites": [["Sr", "2a", 0, 0, 0], ["La", "4j", 0.5, 0, 0.2825], ["Mg", "2c", 0.5, 0.5, 0]], "relaxed_in": "r²SCAN", "starting_structure": "a calculated one from the Alexandria database"}, "values": {"unscreened_plasma_energy_of_free_electrons_eV": 2.84, "least_unscreened_plasma_energy_over_polarisations_eV": 2.44, "polarisation_of_plasmon_and_onset": "along a", "lowest_plasmon_eV": 9.86, "interband_onset_eV": null, "reflectance_percent": {"450 nm": 56, "550 nm": 64, "633 nm": 66, "650 nm": 66}, "permittivity_at_633_nm": {"ε1": -11, "ε2": 17}, "interband_ε2": {"0.5 eV": 73, "0.75 eV": 45, "1 eV": 35, "1.25 eV": 28, "1.5 eV": 26, "2 eV": 16, "3 eV": 7.5, "5 eV": 2.6}, "plasmonic_quality_−ε1/ε2_at_633_nm": 0.62, "colour_CIELAB": {"L*": 84, "a*": -2, "b*": 6, "C*": 6}, "sunlight_absorbed_by_an_opaque_piece_percent": 36, "daylight_through_a_10_nm_film_percent": 30, "width_of_hyperbolic_range_eV": 0.0, "absorption_of_a_small_sphere_in_water_um2_per_um3": {"400 to 700 nm": 25, "700 to 1350 nm": 5.2}, "mean_interband_ε2_from_800_to_2500_nm": 38}, "ground_state": {"method": "r²SCAN", "program": "dft", "energy_above_hull_meV_per_atom": 86, "magnetic_order": "none"}, "notes_on_the_results": {"notes": ["The free electrons' plasma energy is 2.84 eV (3.4 along a, 2.4 along b and 2.5 along c). The plasmon is given for light polarised along a, where the crystal conducts best. With the transitions between bands, the lowest plasmon lies at 9.86 eV, where that polarisation's ε₁ rises through zero and ε₂, with the free electrons' part, is 0.34.", "For light polarised along a, the ε₂ of the transitions between bands is already over 1 at 0.3 eV, the lowest energy that is looked at, so no onset is given. A clear window, in which it stays under 1 just above the plasmon, is looked for only where the plasmon lies under 5 eV.", "At 633 nm, by axis, ε is −15 + 15i along a, −9.6 + 23i along b and −7.5 + 14i along c. Depending on the polarisation, it reflects 73% along a, 65% along b and 61% along c, a contrast of 12 points.", "Between 0.5 and 5 eV, a small sphere of it in water absorbs with its most prominent peak at 4.49 eV, where its cross-section for each volume is 162 μm² per μm³ and ε is −2.8 + 2.4i for the polarisation that absorbs most. The sphere's plasmon needs ε₁ near −3.5 and a small ε₂.", "From 0.84 eV to 1.46 eV, ε₁ is negative for one polarisation and positive for another, and that is the widest of several such stretches. But to count as hyperbolic it has to be larger in size than ε₂ in both, and no such range is 0.05 eV wide. Within that stretch it comes nearest at 1.00 eV, where ε is −11 + 37i along a, 3.7 + 33i along b and −15 + 39i along c."]}, "run_times": {"this_property": ["r²SCAN single point with independent-particle optics (4 atoms, 432 k-points, 92 bands, k·p interpolation between the k-points): 64 s on 4 vCPUs (Intel Xeon)."]}}